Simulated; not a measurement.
{"property": "hyperfine couplings of a paramagnetic defect, as ESR and ENDOR would see them", "host": "diamond", "formula": "C", "defect": "Mg on a site of C next to Si on a site of C", "symbol": "Mg_C–Si_C", "charge": -1, "spin_S": "1/2", "method": "Every coupling is calculated by DFT, and not measured, in the plane-wave PAW program VASP 6.6.1 (a patched build), with the tensors as in Szász, Hornos, Marsman and Gali (Phys. Rev. B 88, 075202). Each is under its method's name: the screened hybrid HSE06; DD-PBE0, an unscreened hybrid with a share of 1/ε∞ = 0.173 of exact exchange (with ε∞ from r²SCAN in our DFT code); the meta-GGA r²SCAN; or the GGA PBEsol. With less exact exchange a trapped carrier tends to spread further. The cell has 216 sites, on r²SCAN's lattice from our DFT code, with the Γ point alone, a cutoff of 405 eV and the PAW files C, Mg_pv and Si_GW. The starting structure and the spin came from an earlier search over sites, shapes and spins, in r²SCAN and HSE06 in our DFT code. HSE06 relaxed it at that spin, aiming at forces under 0.05 eV/Å. Each method was then made self-consistent at that one structure and spin, from HSE06's orbitals. The contact term includes VASP's perturbative term for the core's polarisation at C, which VASP finds with a GGA's potential in every method. It leaves out the frozen core's polarisation at Mg and Si. The calculation is scalar-relativistic, with no spin–orbit coupling, and so has no g shift and no orbital term. It has no vibrations either. Nuclear spins, moments and abundances are from EasySpin's table, after Stone (IAEA INDC(NDS)-0658 and 0650).", "lab_check": "For nuclei other than transition-metal guests' own, the method passed its check against 73 measured couplings of 45 centres: HSE06's median error in a coupling's size was 7%, with 65 within 30%. DD-PBE0's was 7%, r²SCAN's 10% and PBEsol's 19%. HSE06's median error in 16 measured quadrupole couplings' sizes was 8%, and 58 of 71 centres had the point group of their source's model. Signs weren't checked, and many of the measured values were read from abstracts or from others' tables. Another 8 measured centres have no finished calculation.", "known_error": "In tests in HSE06 on a few centres, the largest coupling of the atom with the most spin changed by up to 7% in a cell twice as large (5 centres, in SiC, AlN, Si₃N₄ and HfO₂), by up to 3% with a higher cutoff and finer grids (9 centres), and by under 1% when relaxed further (10). In the first two of those tests, weaker couplings changed by up to 11% and 6%. All of those were at the Γ point. For five more centres in smaller cells of InGaZnO₄, In₂O₃ and ZnO, three of them at a mean-value point, the higher cutoff and finer grids changed none by over 4%. In narrower gaps the spin reaches further, and the errors are larger: for Se⁺ in Si, in PBEsol, 512 sites on a mesh changed the nearest Si's coupling by about 20%, and a weaker one by over a factor of two. Each PAW file was tested on a few small radicals or free ions, against all-electron X2C in PySCF in the same functional, with the coupling's operator by our own code. Each isotope below has VASP's error in a for the worst test with s-like spin, and for the worst with pure p or d spin, whose a comes from polarisation alone, where there was such a test. Those errors are percentages of the all-electron HSE06 value, and a positive one lies on the side away from zero. With p or d spin, much of r²SCAN's and PBEsol's difference from HSE06 in a is this error in the core's treatment, so b and the atoms' spins compare the functionals more fairly. The field gradients weren't tested in that way. Quadrupole couplings of B, Zn, Ga, Ge and In may be somewhat off. Searching 61 defects again, with three times the random moves, found a lower state at 7 of their 183 stable charges (4%).", "definitions": "Couplings are for H = S·A·I, with the state's whole spin S, and include the sign of the isotope's magnetic moment. The isotropic part a is the contact term. The axial part b is half of the dipolar principal value of largest size, so an axial tensor has a + 2b along its axis and a − b across it. At g = 2, 28.0 MHz splits a line by 1 mT. Vzz is the electric field gradient's principal value of largest size, and η is |Vxx − Vyy|/|Vzz|. In the methods other than HSE06, b and Vzz are from the principal values whose axes lie nearest to HSE06's. An atom's spin is the net spin, in electrons, of all the space that is nearer to it than to any other atom, so a vacancy's is shared among its neighbours. The parts by angular momentum are those within its PAW sphere, which misses much of a diffuse orbital and can take in some of a neighbour's. Places are in Å from the defect's middle. They and the axes are in the Cartesian frame of the primitive cell below. A small v is a vacancy.", "structure_in_HSE06": {"in_words": "One Mg lies between the sites, with 9 C at 1.80 to 2.22 Å and 1 Si at 2.22 Å. One Si lies 0.42 Å from a 4-fold site of C, with 6 C at 1.83 to 2.30 Å and 1 Mg at 2.22 Å. A 4-fold site of C is empty, 1.10 Å from the Mg and 1.13 Å from the Si. Those two atoms are 2.22 Å apart. Of the host's other atoms, these have drawn apart: C–C from 1.54 to 2.30 Å.", "atoms_as_element_x_y_z_spin": ["Mg 0.67 -0.56 0.67 0.02", "Si -0.65 0.64 -0.65 0.02", "C 0.65 1.24 0.65 0.44", "C -1.12 -1.00 0.90 0.00", "C 0.90 -1.00 -1.12 0.00", "C 1.94 -0.17 1.94 0.29", "C -1.87 1.77 0.08 0.01", "C 0.08 1.77 -1.87 0.01", "C -1.82 -0.18 -1.82 0.00", "C -0.09 -1.90 1.80 0.01", "C 1.80 -1.90 -0.09 0.01", "C 2.71 -0.99 0.90 0.00", "C 0.90 -0.99 2.71 0.00"]}, "spin_on_all_atoms_by_element": {"HSE06": {"C": 0.96, "Mg": 0.03, "Si": 0.02}, "DD-PBE0": {"C": 0.96, "Mg": 0.03, "Si": 0.02}, "r²SCAN": {"C": 0.96, "Mg": 0.02, "Si": 0.01}, "PBEsol": {"C": 0.96, "Mg": 0.03, "Si": 0.02}}, "isotopes": {"²⁹Si": {"I": "1/2", "γ/2π_MHz/T": -8.465, "natural_abundance_percent": 4.6832, "tests_on_radicals": {"with s-like spin": {"all_electron_a_in_HSE06_MHz": -416, "VASP's_error_percent": {"HSE06": 1, "r²SCAN": -5, "PBEsol": 2}}, "with pure p spin": {"all_electron_a_in_HSE06_MHz": -145, "VASP's_error_percent": {"HSE06": 3, "r²SCAN": -15, "PBEsol": 8}}, "VASP's_error_in_b_in_HSE06_percent": -1}}, "²⁵Mg": {"I": "5/2", "γ/2π_MHz/T": -2.608, "Q_barn": 0.199, "natural_abundance_percent": 10.0, "tests_on_radicals": {"with s-like spin": {"all_electron_a_in_HSE06_MHz": -177, "VASP's_error_percent": {"HSE06": 0, "r²SCAN": -6, "PBEsol": 0}}, "VASP's_error_in_b_in_HSE06_percent": 1}}, "¹³C": {"I": "1/2", "γ/2π_MHz/T": 10.708, "natural_abundance_percent": 1.07, "tests_on_radicals": {"with s-like spin": {"all_electron_a_in_HSE06_MHz": 288, "VASP's_error_percent": {"HSE06": 1, "r²SCAN": 9, "PBEsol": 5}}, "with pure p spin": {"all_electron_a_in_HSE06_MHz": 83.2, "VASP's_error_percent": {"HSE06": 5, "r²SCAN": 40, "PBEsol": 19}}, "VASP's_error_in_b_in_HSE06_percent": 3}}}, "about_the_shells": "No symmetry was imposed on the runs. The approximate point group has those of the crystal's operations that keep the nearby atoms within 0.07 Å (0.2 Å in a flexible network, if its bonds match), and the main spins and their couplings within 15%, in HSE06 or on a mesh if one was run. Spins and tensors are averaged over it, since the supercell and its k-point often have less symmetry than the defect. Where they split like nuclei by more than that, the group found is too low. A shell is the nuclei of one element that lie about as far from the defect's middle and whose principal values match within about 5% of the largest, by symmetry or by chance. Its values are their mean, and its place, neighbours and axis are those of one of them. Only the defect's own atoms, those with the most spin and the most strongly coupled are given, and none that lies nearly as close to the defect's image in the next cell. The values are for one frozen structure, whose spin can be gathered on fewer atoms than ESR finds. A real centre that hops or tunnels between like distortions shows their average, and one on another of the host's sites may differ.", "approximate_point_group": "Cs", "shells": [{"nucleus": "²⁹Si", "count": 1, "role": "the defect's own", "place_Å": "-0.65 0.64 -0.65", "from_the_nearest_atom_with_the_most_spin_Å": 1.94, "neighbours": "4 C at 1.83 to 1.94 Å and 1 Mg at 2.22 Å", "spin_on_each_atom": {"HSE06": 0.017, "DD-PBE0": 0.017, "r²SCAN": 0.015, "PBEsol": 0.018}, "spin_in_its_sphere_in_HSE06": {"p": 0.003, "d": 0.007}, "isotropic_a_MHz": {"HSE06": -1.25, "DD-PBE0": -2.14, "r²SCAN": 3.73, "PBEsol": -3.73}, "axial_b_MHz": {"HSE06": -3.37, "DD-PBE0": -3.34, "r²SCAN": -3.38, "PBEsol": -3.17}, "principal_values_in_HSE06_MHz": [-7.99, 2.59, 1.66], "axis_of_b_in_HSE06": "0.57 0.59 0.57"}, {"nucleus": "²⁵Mg", "count": 1, "role": "the defect's own", "place_Å": "0.67 -0.56 0.67", "from_the_nearest_atom_with_the_most_spin_Å": 1.8, "neighbours": "9 C at 1.80 to 2.22 Å and 1 Si at 2.22 Å", "spin_on_each_atom": {"HSE06": 0.025, "DD-PBE0": 0.025, "r²SCAN": 0.022, "PBEsol": 0.026}, "spin_in_its_sphere_in_HSE06": {"s": -0.002, "p": 0.011, "d": 0.019}, "isotropic_a_MHz": {"HSE06": 4.95, "DD-PBE0": 4.34, "r²SCAN": 4.09, "PBEsol": 2.25}, "axial_b_MHz": {"HSE06": -2.17, "DD-PBE0": -2.11, "r²SCAN": -2.07, "PBEsol": -1.94}, "principal_values_in_HSE06_MHz": [7.46, 6.77, 0.61], "axis_of_b_in_HSE06": "-0.39 0.84 -0.39", "quadrupole_coupling_eQVzz/h_MHz": {"HSE06": -16.8, "DD-PBE0": -16.7, "r²SCAN": -16.9, "PBEsol": -16.2}, "η_in_HSE06": 0.06}, {"nucleus": "¹³C", "count": 1, "role": "the one with the most spin in HSE06", "place_Å": "0.65 1.24 0.65", "neighbours": "2 C at 1.44 to 1.45 Å, 1 Mg at 1.80 Å and 1 Si at 1.94 Å", "spin_on_each_atom": {"HSE06": 0.444, "DD-PBE0": 0.431, "r²SCAN": 0.439, "PBEsol": 0.385}, "spin_in_its_sphere_in_HSE06": {"s": 0.025, "p": 0.293}, "isotropic_a_MHz": {"HSE06": 115, "DD-PBE0": 104, "r²SCAN": 134, "PBEsol": 78.1}, "core's_part_of_a_in_HSE06_MHz": -63.0, "axial_b_MHz": {"HSE06": 53.7, "DD-PBE0": 52.3, "r²SCAN": 54.8, "PBEsol": 46.2}, "principal_values_in_HSE06_MHz": [222, 61.5, 60.2], "axis_of_b_in_HSE06": "-0.47 0.75 -0.47"}, {"nucleus": "¹³C", "count": 1, "place_Å": "1.94 -0.17 1.94", "from_the_nearest_atom_with_the_most_spin_Å": 2.3, "neighbours": "3 C at 1.45 to 1.53 Å and 1 Mg at 1.83 Å", "spin_on_each_atom": {"HSE06": 0.286, "DD-PBE0": 0.282, "r²SCAN": 0.278, "PBEsol": 0.263}, "spin_in_its_sphere_in_HSE06": {"s": 0.023, "p": 0.193}, "isotropic_a_MHz": {"HSE06": 125, "DD-PBE0": 117, "r²SCAN": 129, "PBEsol": 97.0}, "core's_part_of_a_in_HSE06_MHz": -42.1, "axial_b_MHz": {"HSE06": 35.9, "DD-PBE0": 35.3, "r²SCAN": 36.0, "PBEsol": 32.4}, "principal_values_in_HSE06_MHz": [197, 89.8, 88.8], "axis_of_b_in_HSE06": "0.58 -0.56 0.58"}, {"nucleus": "¹³C", "count": 2, "place_Å": "0.91 2.69 -0.98", "from_the_nearest_atom_with_the_most_spin_Å": 2.2, "neighbours": "4 C at 1.49 to 1.58 Å", "spin_on_each_atom": {"HSE06": 0.019, "DD-PBE0": 0.019, "r²SCAN": 0.019, "PBEsol": 0.019}, "spin_in_its_sphere_in_HSE06": {"s": 0.005, "p": 0.005}, "isotropic_a_MHz": {"HSE06": 38.1, "DD-PBE0": 37.9, "r²SCAN": 39.8, "PBEsol": 37.2}, "core's_part_of_a_in_HSE06_MHz": -0.11, "axial_b_MHz": {"HSE06": 1.59, "DD-PBE0": 1.55, "r²SCAN": 1.55, "PBEsol": 1.39}, "principal_values_in_HSE06_MHz": [41.3, 36.6, 36.4], "axis_of_b_in_HSE06": "0.32 -0.62 0.71"}, {"nucleus": "¹³C", "count": 1, "place_Å": "3.57 -0.06 3.57", "from_the_nearest_atom_with_the_most_spin_Å": 4.33, "neighbours": "4 C at 1.52 to 1.55 Å", "spin_on_each_atom": {"HSE06": 0.012, "DD-PBE0": 0.012, "r²SCAN": 0.011, "PBEsol": 0.012}, "spin_in_its_sphere_in_HSE06": {"s": 0.002, "p": 0.004}, "isotropic_a_MHz": {"HSE06": 18.3, "DD-PBE0": 18.6, "r²SCAN": 19.7, "PBEsol": 19.9}, "core's_part_of_a_in_HSE06_MHz": -0.48, "axial_b_MHz": {"HSE06": 1.15, "DD-PBE0": 1.14, "r²SCAN": 1.1, "PBEsol": 1.06}, "principal_values_in_HSE06_MHz": [20.6, 17.2, 17.0], "axis_of_b_in_HSE06": "0.62 -0.49 0.62"}, {"nucleus": "¹³C", "count": 2, "place_Å": "-0.92 0.83 2.63", "from_the_nearest_atom_with_the_most_spin_Å": 2.56, "neighbours": "4 C at 1.55 to 1.58 Å", "spin_on_each_atom": {"HSE06": 0.012, "DD-PBE0": 0.012, "r²SCAN": 0.013, "PBEsol": 0.012}, "spin_in_its_sphere_in_HSE06": {"s": 0.002, "p": 0.007}, "isotropic_a_MHz": {"HSE06": 17.1, "DD-PBE0": 17.1, "r²SCAN": 18.5, "PBEsol": 17.2}, "core's_part_of_a_in_HSE06_MHz": -1.03, "axial_b_MHz": {"HSE06": 1.51, "DD-PBE0": 1.49, "r²SCAN": 1.56, "PBEsol": 1.37}, "principal_values_in_HSE06_MHz": [20.1, 15.6, 15.6], "axis_of_b_in_HSE06": "0.68 0.43 -0.59"}, {"nucleus": "¹³C", "count": 2, "place_Å": "3.57 -1.88 1.76", "from_the_nearest_atom_with_the_most_spin_Å": 4.41, "neighbours": "4 C at 1.51 to 1.55 Å", "spin_on_each_atom": {"HSE06": 0.011, "DD-PBE0": 0.012, "r²SCAN": 0.011, "PBEsol": 0.012}, "spin_in_its_sphere_in_HSE06": {"s": 0.002, "p": 0.004}, "isotropic_a_MHz": {"HSE06": 13.7, "DD-PBE0": 13.7, "r²SCAN": 14.4, "PBEsol": 13.8}, "core's_part_of_a_in_HSE06_MHz": -0.5, "axial_b_MHz": {"HSE06": 1.06, "DD-PBE0": 1.06, "r²SCAN": 1.02, "PBEsol": 0.98}, "principal_values_in_HSE06_MHz": [15.8, 12.7, 12.5], "axis_of_b_in_HSE06": "-0.57 0.60 -0.56"}], "agreement_between_methods": {"about": "Each is against HSE06. The overlap is 1 − Σ|s − s′|/Σ(|s| + |s′|) over all atoms, and is 1 where their spins are the same. The counts and the mean are over the shells above that have a principal value of 5 MHz or more in HSE06, and the mean is of the changes' sizes, in the principal value whose axis lies nearest to that of HSE06's largest.", "DD-PBE0": {"overlap_of_the_atoms'_spins": 0.98, "shells_with_the_same_sign_of_a": "8 of 8", "same_strongest_shell": true, "mean_change_in_the_largest_principal_value_percent": 4}, "r²SCAN": {"overlap_of_the_atoms'_spins": 0.98, "shells_with_the_same_sign_of_a": "7 of 8", "same_strongest_shell": true, "mean_change_in_the_largest_principal_value_percent": 14}, "PBEsol": {"overlap_of_the_atoms'_spins": 0.92, "shells_with_the_same_sign_of_a": "8 of 8", "same_strongest_shell": true, "mean_change_in_the_largest_principal_value_percent": 15}}, "host_crystal": {"space_group": "Fd-3m", "primitive_cell_Å": ["0.0000 1.7799 -1.7799", "-1.7799 -1.7799 0.0000", "0.0000 1.7799 1.7799"], "supercell_matrix": [[-3, 0, 3], [-3, 0, -3], [-3, -6, -3]], "nearest_image_Å": 10.7}, "run_times": ["a rough start in PBEsol or PBEsol+U, an HSE06 relaxation, and the couplings in HSE06 and then in the three other methods, in VASP (216 atoms): 2,895 s on 16 vCPUs (AMD EPYC)."]}